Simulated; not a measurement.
{"material": "amorphous Si₃₆Ge₂₈Te₃₆", "family": "selector and phase-change alloys", "design": {"base": "Te", "second": "Si", "second_percent": 36, "third": "Ge", "third_percent": 28, "fourth": null, "fourth_percent": 0}, "nominal_atomic_percent": {"Ge": 28.0, "Si": 36.0, "Te": 36.0}, "method": "One cell of this glass, which learned potentials quenched from the melt and DFT then relaxed. One cell's values scatter about the glass's. The melts were cooled under a load, which was chosen to bring six trial glasses near their measured densities. So fast a quench leaves more disorder than a real glass has, and the composition may really crystallise or unmix. VASP then calculated the cells in r²SCAN+rVV10 at one k-point, without spin. A cell counts as relaxed if no force is over 0.15 eV/Å. A learned potential proposes how the ions follow a strain or a field, and directions in which it slides are pinned. That can leave one cell's modulus a fifth too high. The moduli are Voigt's averages, an upper bound. Neighbours are counted within 0.4 Å of the sum of their covalent radii but not across four-membered rings, and their means are over the atoms. The mean bond length averages each kind of bond's median. The formation energy is from the elements' crystals and molecules, whose runs had their own cutoff and k-meshes, with no correction. The electrons' responses are plain r²SCAN's. The spectrum is of independent electrons on a finer mesh, with the empty bands raised by HSE06's shift. Tauc's line is fitted where α is 100,000 to 400,000 per cm. The index is at 1550 nm, from that spectrum alone. The index leaves out the defects' absorption, below the Tauc gap or under 0.25 eV in r²SCAN. A nearly gapless cell's index can be a fifth from the others'.", "check_against_measurements": {"summary": "Against measurements on chalcogenide films and glasses, this method's mean error, and its root-mean-square error in a change, were: density 3% low and 4% (32 cases, and 1 with no value); Young's modulus 14% low and 20% (32 cases); index 7% high and 11% (18 cases); dielectric constant κ 4% high and 24% (8 cases, and 2 with no value); Tauc gap 22% low and 29% (27 cases). Over amorphous materials of all sorts, they were 1% high and 2% for 50 bond lengths, and 1% high and 13% for 53 coordination numbers. Between like materials the Tauc gap did no better than predicting no change. There were too few cases to judge dielectric constant κ. No formation energy or thermal conductivity was compared.", "properties": {"density": {"bar": "met", "least_change_taken_as_resolved": "10%"}, "Young's modulus": {"bar": "missed, with an error in a change of 20%, against a bar of 13% and 44% for predicting no change", "least_change_taken_as_resolved": "22%"}, "refractive index": {"bar": "missed, with an error in a change of 11%, against a bar of 3.5% and 22% for predicting no change", "least_change_taken_as_resolved": "13%"}, "mean bond length": {"bar": "missed, with an error in a change of 2.7% among films, against a bar of 2% and 22% for predicting no change", "least_change_taken_as_resolved": "4%"}, "mean coordination number": {"bar": "missed, with an error in a change of 13% (15% among films), against a bar of 10% and 69% for predicting no change", "least_change_taken_as_resolved": "17%"}}, "failed": {"Tauc gap, between like materials": "an error in a change of 29%, against a bar of 9% and 24% for predicting no change"}}, "atoms_in_the_cell": {"Ge": 28, "Si": 36, "Te": 36}, "density_g_per_cm3": 4.541, "youngs_modulus_gpa": 43.571, "mean_coordination": 3.24, "mean_bond_length_angstrom": 2.508, "formation_energy_ev_per_atom": 0.09, "static_dielectric_constant": 16.196, "refractive_index": 3.879, "tauc_gap_ev": 0.937, "bulk_modulus_gpa": 31.178, "shear_modulus_gpa": 17.193, "electronic_dielectric_constant": 12.624, "hse06_gap_between_levels_at_gamma_ev": 0.943, "failures": [], "structure_from_the_learned_potential": {"cubic_cell_side_angstrom": 14.055, "positions_angstrom": {"Ge": [[10.528, 6.282, 13.289], [5.875, 9.051, 11.572], [2.728, 3.486, 9.879], [13.088, 13.138, 12.768], [13.01, 6.047, 6.191], [9.619, 3.723, 5.994], [6.159, 2.717, 6.886], [5.133, 13.242, 8.772], [0.115, 5.094, 13.76], [11.396, 5.188, 2.76], [11.259, 11.391, 12.921], [13.144, 1.387, 13.828], [9.727, 9.948, 11.535], [10.275, 4.533, 10.307], [10.195, 3.154, 2.201], [13.926, 2.087, 2.053], [7.308, 3.975, 5.1], [11.141, 9.948, 9.568], [11.814, 8.946, 1.804], [7.928, 1.669, 10.086], [10.31, 12.085, 8.495], [10.834, 2.232, 14.026], [9.279, 0.434, 13.483], [1.066, 11.849, 7.231], [3.811, 2.122, 6.389], [13.059, 0.841, 4.082], [3.923, 4.122, 0.161], [9.148, 7.185, 4.991]], "Si": [[0.344, 8.097, 8.972], [13.434, 9.702, 10.357], [12.867, 9.994, 13.985], [10.937, 5.509, 5.086], [7.035, 6.247, 8.764], [6.953, 7.509, 13.109], [0.351, 3.008, 12.603], [0.752, 4.559, 5.437], [4.138, 0.169, 4.852], [9.094, 6.588, 9.864], [8.489, 7.646, 2.659], [13.504, 4.481, 1.935], [7.69, 3.664, 13.383], [7.102, 1.39, 13.451], [13.39, 8.314, 5.451], [13.78, 8.556, 12.398], [2.681, 6.683, 2.199], [2.022, 7.927, 12.511], [8.579, 9.935, 2.94], [9.907, 12.446, 0.469], [6.44, 7.634, 1.439], [10.427, 6.978, 1.52], [9.879, 4.022, 12.657], [1.319, 4.981, 3.194], [12.532, 5.323, 10.331], [12.752, 6.439, 12.401], [9.052, 7.647, 12.027], [2.294, 6.078, 13.997], [10.811, 10.447, 3.383], [12.633, 6.665, 8.439], [9.833, 8.894, 6.537], [5.19, 9.572, 2.044], [11.661, 9.913, 5.511], [10.593, 7.865, 8.511], [3.67, 9.656, 12.356], [0.74, 11.477, 9.728]], "Te": [[2.723, 2.208, 12.406], [10.354, 2.755, 8.363], [6.896, 6.419, 6.183], [2.966, 1.011, 8.593], [3.17, 11.161, 10.377], [6.403, 10.509, 4.079], [2.472, 2.821, 2.411], [7.433, 11.194, 11.198], [5.041, 5.787, 2.514], [1.407, 9.088, 6.804], [13.845, 3.16, 10.113], [2.939, 13.151, 2.895], [5.543, 8.195, 9.099], [12.339, 12.074, 6.623], [5.759, 0.576, 11.556], [2.858, 9.113, 2.893], [2.111, 6.763, 10.225], [7.766, 4.016, 1.824], [4.21, 12.226, 6.426], [5.883, 3.986, 9.173], [7.324, 0.466, 7.662], [8.363, 10.817, 7.107], [11.098, 12.838, 2.635], [10.127, 1.684, 4.432], [5.982, 5.262, 12.344], [9.9, 14.028, 11.013], [0.059, 2.24, 6.074], [5.434, 0.735, 1.16], [6.401, 0.739, 3.823], [4.568, 11.174, 0.114], [2.996, 4.687, 6.615], [13.857, 13.692, 10.346], [0.587, 12.652, 4.174], [13.859, 7.936, 3.027], [8.155, 10.668, 0.585], [0.685, 11.676, 0.148]]}}, "structure_relaxed_by_dft": {"cubic_cell_side_angstrom": 14.083, "positions_angstrom": {"Ge": [[10.573, 6.299, 13.3], [5.862, 9.041, 11.606], [2.769, 3.466, 9.886], [13.098, 13.167, 12.785], [13.027, 6.104, 6.198], [9.631, 3.746, 6.047], [6.048, 2.796, 6.877], [5.086, 13.305, 8.795], [0.125, 5.062, 13.809], [11.421, 5.174, 2.769], [11.252, 11.411, 12.984], [13.168, 1.361, 13.891], [9.754, 9.954, 11.567], [10.302, 4.518, 10.295], [10.182, 3.136, 2.216], [13.957, 2.029, 2.103], [7.335, 4.024, 5.154], [11.196, 9.961, 9.607], [11.833, 8.965, 1.811], [7.974, 1.709, 10.131], [10.386, 12.094, 8.531], [10.861, 2.213, 14.069], [9.293, 0.442, 13.46], [1.079, 11.927, 7.268], [3.691, 2.151, 6.33], [13.135, 0.716, 4.105], [3.917, 4.094, 0.141], [9.17, 7.206, 5.005]], "Si": [[0.365, 8.103, 9.032], [13.484, 9.702, 10.425], [12.897, 10.014, 14.034], [10.958, 5.527, 5.091], [7.035, 6.34, 8.773], [6.976, 7.51, 13.137], [0.348, 2.977, 12.637], [0.768, 4.633, 5.448], [4.144, 0.127, 4.811], [9.118, 6.622, 9.853], [8.521, 7.655, 2.664], [13.543, 4.429, 1.971], [7.737, 3.687, 13.404], [7.127, 1.421, 13.448], [13.44, 8.386, 5.486], [13.812, 8.558, 12.462], [2.693, 6.698, 2.186], [2.038, 7.947, 12.582], [8.61, 9.954, 2.957], [9.853, 12.477, 0.452], [6.457, 7.672, 1.454], [10.459, 6.984, 1.51], [9.928, 4.018, 12.675], [1.345, 4.983, 3.2], [12.555, 5.343, 10.355], [12.807, 6.434, 12.432], [9.085, 7.659, 12.032], [2.304, 6.069, 14.02], [10.837, 10.495, 3.382], [12.674, 6.697, 8.458], [9.871, 8.941, 6.53], [5.186, 9.632, 2.019], [11.703, 9.988, 5.518], [10.642, 7.9, 8.507], [3.68, 9.678, 12.405], [0.734, 11.481, 9.764]], "Te": [[2.737, 2.184, 12.447], [10.471, 2.719, 8.372], [6.869, 6.488, 6.189], [2.917, 1.002, 8.583], [3.164, 11.16, 10.428], [6.426, 10.578, 4.063], [2.481, 2.782, 2.442], [7.443, 11.172, 11.217], [5.062, 5.86, 2.585], [1.421, 9.14, 6.866], [13.883, 3.18, 10.125], [3.017, 13.11, 2.831], [5.503, 8.269, 9.098], [12.369, 12.156, 6.619], [5.789, 0.513, 11.558], [2.805, 9.184, 2.797], [2.105, 6.752, 10.309], [7.737, 3.994, 1.825], [4.204, 12.262, 6.435], [5.915, 4.034, 9.196], [7.243, 0.551, 7.698], [8.419, 10.897, 7.101], [11.055, 12.889, 2.611], [10.099, 1.695, 4.438], [5.995, 5.277, 12.397], [9.896, 13.945, 10.965], [14.066, 2.334, 6.065], [5.519, 0.653, 1.16], [6.453, 0.741, 3.85], [4.604, 11.252, 0.088], [2.993, 4.789, 6.677], [13.896, 13.719, 10.373], [0.643, 12.536, 4.062], [13.832, 7.839, 3.078], [8.208, 10.593, 0.571], [0.679, 11.7, 0.152]]}}, "run_times": ["melt and quench on a learned NEP in LAMMPS, and an anneal on PET-MAD-S 1.6, 6 runs (100 atoms): 758 to 1,044 s each on 4 vCPUs (AMD EPYC, Intel Xeon).", "r²SCAN+rVV10 relaxation in VASP, 6 runs (100 atoms): 203 to 1,253 s each on 16 vCPUs (AMD EPYC, Intel Xeon).", "r²SCAN response to a field in VASP, 4 runs (100 atoms): 1,338 to 3,678 s each on 16 vCPUs (AMD EPYC, Intel Xeon).", "r²SCAN+rVV10 force constants in VASP, 4 runs (100 atoms): 318 to 636 s each on 16 vCPUs (AMD EPYC, Intel Xeon).", "r²SCAN+rVV10 elastic constants in VASP, 6 runs (100 atoms): 585 to 1,169 s each on 16 vCPUs (AMD EPYC, Intel Xeon).", "HSE06 levels in VASP, 4 runs (100 atoms): 122 to 174 s each on 16 vCPUs (AMD EPYC, Intel Xeon).", "r²SCAN optical spectrum in VASP, 4 runs (100 atoms): 281 to 521 s each on 16 vCPUs (AMD EPYC, Intel Xeon)."]}